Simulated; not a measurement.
{"formula": "SrLa2Ag2", "space_group": "Cmcm", "property": "relaxed structure and formation energy", "method": {"name": "r²SCAN", "program": "dft", "known_error": "On alloys and other crystals with few anions or none in our tests, it missed measured formation enthalpies by 0.05 eV per atom and volumes by 1.5% on average. Its competing phases and elements may have used any of our builds. Put on one zero, their energies agreed within 0.13 meV per atom in nine of ten, but about one magnetic run in fifty ended in another state."}, "notes": ["A learned potential took the relaxation's first steps, and DFT finished it. No distortion of lower symmetry was looked for, except any that an order of spins or orbitals brings, so the crystal may be unstable against one.", "The hull is built from a list of measured and predicted phases of these elements, in the same method. Most of those were relaxed by a learned potential and then loosely by DFT, which in a few left the potential's cell as it was.", "In our tests the cohesive energies of 22 transition metals missed by 0.4 eV per atom on average, and a compound carries its elements' errors in proportion.", "The states at the Fermi level are averaged over about 0.1 eV.", "A label such as La1 counts that element's sites, in the structure's order.", "The formation energy is relative to fcc Sr (ferromagnetic in r²SCAN, unlike the real metal; the moments lower that metal by about 8 meV per Sr atom), double hcp La and fcc Ag.", "Our list of phases has no other structure of this formula, so none was compared."], "structure": {"cell": {"a": 3.774, "b": 29.201, "c": 5.561}, "sites": [["Sr", "4c", 0, 0.1397, 0.25], ["La", "4c", 0, 0.7689, 0.25], ["La", "4c", 0, 0.9509, 0.25], ["Ag", "4c", 0, 0.3583, 0.25], ["Ag", "4c", 0, 0.5385, 0.25]], "relaxed_in": "r²SCAN", "before_relaxation": {"source": "a calculated one from the Alexandria database", "space_group": "Cmcm", "cell": {"a": 3.806, "b": 29.087, "c": 5.597}, "sites": [["Sr", "4c", 0, 0.1406, 0.25], ["La", "4c", 0, 0.7684, 0.25], ["La", "4c", 0, 0.9516, 0.25], ["Ag", "4c", 0, 0.3587, 0.25], ["Ag", "4c", 0, 0.5402, 0.25]]}}, "values": {"formation_energy_eV_per_atom": -0.179, "energy_above_hull_meV_per_atom": 45, "cohesive_energy_eV_per_atom": 3.26, "band_gap_eV": 0.0, "states_at_fermi_level_per_eV_per_atom": 0.96, "unenhanced_sommerfeld_coefficient_mJ_per_K2_per_mol_of_atoms": 2.26, "density_g_per_cm3": 6.3, "volume_Å3_per_atom": 30.64, "magnetic_order": "none", "dimensions_of_bonding": 3, "is_polar": false, "nearest_neighbours_Å": {"La–Ag": 3.18, "Sr–Ag": 3.36}, "neighbours": {"Sr": "6 Ag (4 at 3.36 and 2 at 3.51 Å), 2 Sr at 3.77 Å and 6 La (2 at 3.84, 2 at 3.85 and 2 at 4.22 Å)", "La1": "2 Ag at 3.22 Å, 6 La (4 at 3.54 and 2 at 3.77 Å) and 4 Sr (2 at 3.85 and 2 at 4.22 Å)", "La2": "8 Ag (2 at 3.18, 2 at 3.30 and 4 at 3.37 Å), 4 La (2 at 3.77 and 2 at 3.99 Å) and 2 Sr at 3.84 Å", "Ag1": "4 La (2 at 3.22 and 2 at 3.30 Å), 4 Sr at 3.36 Å and 2 Ag at 3.77 Å", "Ag2": "6 La (2 at 3.18 and 4 at 3.37 Å), 2 Sr at 3.51 Å and 4 Ag (2 at 3.58 and 2 at 3.77 Å)"}, "lowest_mixture_of_other_formulas": [{"formula": "La2Ag", "space_group": "Pnma", "share_of_atoms": 0.6, "formation_energy_eV_per_atom": -0.181, "structure_is_by_analogy": true}, {"formula": "SrAg", "space_group": "Pnma", "share_of_atoms": 0.4, "formation_energy_eV_per_atom": -0.289, "structure_is_from": "the Materials Project"}], "energy_above_that_mixture_meV_per_atom": 45}, "notes_on_the_results": {"notes": ["No lower state came from starting with parallel or opposed spins."]}, "run_times": {"relaxation_and_ground_state": ["The learned potential PET-MAD, first guess at the structure, which DFT may not use (10 atoms): 17 s on 4 vCPUs (Intel Xeon).", "r²SCAN single point, 12 runs (10 atoms): from 16 s (120 k-points, light settings) to 56 s (120 k-points, spin-polarised, light settings) on 4 vCPUs (AMD EPYC), summing to 6.9 min.", "r²SCAN single point, 6 runs: from 13 s (10 atoms, 405 k-points) to 61 s (20 atoms, 100 k-points, spin-polarised, light settings) on 16 vCPUs (AMD EPYC), summing to 3.3 min.", "r²SCAN relaxation (10 atoms, 160 k-points, 5 steps): 18 s on 16 vCPUs (AMD EPYC).", "r²SCAN single point with band energies (10 atoms, 288 k-points, bands at 152 k-points): 18 s on 16 vCPUs (AMD EPYC).", "Together these used 91 vCPU-minutes."]}}